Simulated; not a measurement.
{"formula": "Rb2CuScCl6", "space_group": "Fm-3m", "property": "refractive index and optical absorption", "method": {"name": "r²SCAN+rVV10 by independent particles, moved to HSE06's gap, without excitons, local fields, phonons or spin–orbit coupling", "program": "dft", "known_error": "In our tests on 54 crystals with direct gaps over 1.2 eV, it missed the refractive index measured below the gap by 3% on average, while Abbe numbers were about a quarter too high, and absorption near the edge was often only half the measured."}, "notes": ["The onsets share the error of HSE06's gap. In our tests on 80 compounds of Cu or Ag, HSE06 missed the measured gap by 0.35 eV on average, and was usually too narrow.", "The remaining notes are on the crystal's structure and ground state.", "r²SCAN binds monovalent Cu in halides too weakly against divalent Cu and the metal, by 0.3 to 0.5 eV for each Cu atom in our tests against measurement. So it makes the real CuCl, CuBr and CuI unstable, and halides with less Cu too stable.", "r²SCAN+rVV10 puts Cu's and Ag's filled d levels too high, so such a compound's gap is typically 1 to 2 eV too narrow, and can close."], "values": {"refractive_index_at_long_wavelengths": 1.83, "electronic_permittivity": 3.36, "refractive_index_at_589_nm": 1.88, "abbe_number": 23, "onset_of_direct_absorption_at_1_per_μm_eV": 3.76, "onset_above_band_gap_eV": 0.05, "onset_of_direct_absorption_at_10_per_μm_eV": 4.42, "direct_absorption_at_589_nm_per_μm": 0, "efficiency_of_an_ideal_solar_cell_0.5_μm_thick_by_direct_absorption_percent": 0.4}, "structure": {"cell": {"a": 9.957}, "sites": [["Rb", "8c", 0.25, 0.25, 0.25], ["Cu", "4a", 0, 0, 0], ["Sc", "4b", 0.5, 0.5, 0.5], ["Cl", "24e", 0.2506, 0, 0]], "relaxed_in": "r²SCAN+rVV10", "starting_structure": "a calculated one from the Open Quantum Materials Database"}, "ground_state": {"method": "r²SCAN+rVV10", "program": "dft", "energy_above_hull_meV_per_atom": 16, "magnetic_order": "none"}, "notes_on_the_results": {"notes": ["Every transition is moved up by 1.65 eV, which makes the least direct gap 3.75 eV, as in HSE06. The band gap in HSE06 is 3.70 eV, and without phonons nothing is absorbed between the two.", "The transition across r²SCAN+rVV10's least direct gap, at L, is weak: its Kane energy 2|p|²/m is 0.07 eV, as a mean over polarisations. That is summed over the 2 transitions within about 0.03 eV of the lowest. The first transition at that point whose mean Kane energy is 1 eV or more lies 1.39 eV higher.", "Up to 11 eV, the mean ε₂, smoothed by 0.1 eV, has 5 peaks, of which the lowest in energy and the most prominent are 0.43 at 3.9 eV, 3.5 at 4.5 eV, 2.6 at 5.3 eV and 4.1 at 6.7 eV."]}, "run_times": {"this_property": ["HSE06 single point (10 atoms, 4×4×4 k-mesh): 26 s on 16 vCPUs (Intel Xeon).", "r²SCAN+rVV10 single point with independent-particle optics (10 atoms, 4×4×4 k-mesh, 96 bands, k·p interpolation between the k-points): 15 s on 4 vCPUs (AMD EPYC).", "r²SCAN+rVV10 single point with independent-particle optics (10 atoms, 4×4×4 k-mesh, 1 k-point for the optics, 23 empty bands): 9 s on 4 vCPUs (AMD EPYC).", "Together these used 8.5 vCPU-minutes."]}}